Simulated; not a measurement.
{"formula": "ThIr5", "space_group": "P6/mmm", "property": "electric field gradients and quadrupole couplings", "method": {"name": "r²SCAN", "program": "dft", "known_error": "These runs use's own PAW data, which differ from the ground state's."}, "notes": ["The gradients are for atoms at rest. Vzz is the tensor's principal value of largest size. A coupling is the size of eQVzz/h, for the isotope's tabulated quadrupole moment Q (Stone, IAEA, INDC(NDS)-0833, 2021). A site's number counts its element's sites in the structure's order.", "Spin–orbit coupling is left out, which can move the gradients at and beside Th and Ir. In our tests it moved some heavy elements' by next to nothing, and Bi's in Bi₂Se₃ by over half.", "We haven't compared a gradient at Th with measurement, so the known error doesn't cover it."], "caution": "Some of these results are doubtful; see the notes after them.", "structure": {"cell": {"a": 5.298, "c": 4.349}, "sites": [["Th", "1a", 0, 0, 0], ["Ir", "2c", "1/3", "2/3", 0], ["Ir", "3g", 0.5, 0, 0.5]], "relaxed_in": "r²SCAN", "starting_structure": "a measured one from the Crystallography Open Database"}, "values": {"sites": {"Th": {"Vzz_1e21_V_per_m2": 33.9, "asymmetry": 0.0, "isotope": "229Th", "quadrupole_coupling_size_MHz": 2552, "highest_NQR_line_MHz": 766}, "Ir1": {"Vzz_1e21_V_per_m2": -16.3, "asymmetry": 0.0, "Vzz_axis": "along c", "isotope": "191Ir", "quadrupole_coupling_size_MHz": 322, "highest_NQR_line_MHz": 161}, "Ir2": {"Vzz_1e21_V_per_m2": 14.4, "asymmetry": 0.91, "Vzz_axis": "at right angles to c", "isotope": "191Ir", "quadrupole_coupling_size_MHz": 285, "highest_NQR_line_MHz": 161}}}, "ground_state": {"method": "r²SCAN", "program": "dft", "energy_above_hull_meV_per_atom": 30, "magnetic_order": "none"}, "notes_on_the_results": {"notes": ["By Löwdin's projections in the DFT code, Ir1's d orbitals hold 7.94 electrons, and dxy + dx²−y² − (dxz + dyz)/2 − dz² is +0.30, with z along the axis of Vzz; Ir2's d orbitals hold 7.88 electrons, and dxy + dx²−y² − (dxz + dyz)/2 − dz² is −0.29, with z along the axis of Vzz. These counts move charge from anions to cations, so they compare only between sites with like neighbours, and to about 0.03 electron. A positive imbalance makes Vzz more positive, but uneven p orbitals, which aren't counted, often outweigh it.", "The gradient at Ir1 and Ir2 is less sure than the known error says.", "At Th, a coarser mesh of k-points may change the gradient by up to a quarter, or by 0.04 × 10²¹ V/m² where it is small.", "Where the asymmetry is near 1, Vzz's sign and axis say little."]}, "run_times": {"this_property": ["r²SCAN single point with electric field gradients (6 atoms, 4,864 k-points): 60 s on 4 vCPUs (Intel Xeon).", "r²SCAN single point with electric field gradients on a coarser k-mesh as a check (6 atoms, 2,160 k-points): 20 s on 4 vCPUs (Intel Xeon).", "r²SCAN single point (6 atoms, 1,200 k-points): 18 s on 4 vCPUs (AMD EPYC).", "Together these used 6.5 vCPU-minutes."]}}